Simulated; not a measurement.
{"material": "amorphous Y₈₆La₈Al₆ oxide", "family": "amorphous high-κ oxides", "design": {"base": "Y", "second": "Al", "second_percent": 6, "third": "La", "third_percent": 8, "fourth": null, "fourth_percent": 0, "nitrogen": 0}, "nominal_atomic_percent": {"Al": 2.4, "La": 3.2, "O": 60.0, "Y": 34.4}, "method": "One cell of this glass, which learned potentials quenched from the melt and DFT then relaxed. One cell's values scatter about the glass's. Springs kept the hot anions from pairing. So fast a quench leaves more disorder than a real glass has, and the composition may really crystallise or unmix. VASP then calculated the cells in r²SCAN+rVV10 at one k-point, without spin. A cell counts as relaxed if no force is over 0.15 eV/Å. A learned potential proposes how the ions follow a strain or a field, and directions in which it slides are pinned. That can leave one cell's modulus a fifth too high. The moduli are Voigt's averages, an upper bound. Neighbours are counted within 1.32 times the cation's usual distance to its three nearest anions, and their means are over the cations. The mean bond length averages each kind of bond's median. The formation energy is from the elements' crystals and molecules, whose runs had their own cutoff and k-meshes, with no correction. The electrons' responses are plain r²SCAN's. The spectrum is of independent electrons on a finer mesh, with the empty bands raised by HSE06's shift. Tauc's line is fitted where α is 30,000 to 200,000 per cm, and no gap is given where it ends well below the cells' lowest transitions. The index is at 633 nm, from ε∞ in a finite field, with that spectrum's dispersion.", "check_against_measurements": {"summary": "Against measurements on dense films and bulk glasses of oxides and oxynitrides, this method's mean error, and its root-mean-square error in a change, were: density 1% low and 5% (45 cases); Young's modulus 18% low and 21% (29 cases); index 1% high and 3% (34 cases); dielectric constant κ 3% low and 37% (76 cases); Tauc gap 13% low and 23% (31 cases, and 1 with no value). Over amorphous materials of all sorts, they were 1% high and 2% for 50 bond lengths, and 1% high and 13% for 53 coordination numbers. No formation energy or thermal conductivity was compared.", "properties": {"density": {"bar": "met", "least_change_taken_as_resolved": "12%"}, "Young's modulus": {"bar": "missed, with an error in a change of 21% (23% among films), against a bar of 11% and 64% for predicting no change", "least_change_taken_as_resolved": "26%"}, "refractive index": {"bar": "missed, with an error in a change of 4.1% among films, against a bar of 3.5% and 19% for predicting no change", "least_change_taken_as_resolved": "7%"}, "dielectric constant κ": {"bar": "missed, with an error in a change of 37% (45% among films), against a bar of 15% and 90% for predicting no change", "least_change_taken_as_resolved": "57%"}, "Tauc gap": {"bar": "missed, with an error in a change of 23%, against a bar of 9% and 39% for predicting no change", "least_change_taken_as_resolved": "26%"}, "mean bond length": {"bar": "missed, with an error in a change of 2.7% among films, against a bar of 2% and 22% for predicting no change", "least_change_taken_as_resolved": "4%"}, "mean coordination number": {"bar": "missed, with an error in a change of 13% (15% among films), against a bar of 10% and 69% for predicting no change", "least_change_taken_as_resolved": "17%"}}}, "atoms_in_the_cell": {"Al": 2, "La": 3, "O": 60, "Y": 35}, "density_g_per_cm3": 5.226, "youngs_modulus_gpa": 117.501, "mean_coordination": 6.05, "mean_bond_length_angstrom": 2.28, "formation_energy_ev_per_atom": -3.778, "bulk_modulus_gpa": 98.011, "shear_modulus_gpa": 45.186, "failures": [], "structure_from_the_learned_potential": {"cubic_cell_side_angstrom": 11.306, "positions_angstrom": {"Al": [[0.978, 3.458, 2.178], [10.354, 8.725, 5.007]], "La": [[5.782, 0.31, 6.912], [0.583, 10.847, 2.669], [3.67, 5.596, 2.866]], "O": [[10.768, 7.113, 11.2], [5.609, 1.935, 1.119], [8.463, 1.725, 4.174], [6.812, 7.377, 7.609], [2.173, 6.58, 1.205], [0.531, 9.613, 0.688], [9.342, 10.73, 1.729], [11.149, 2.829, 3.525], [9.526, 9.333, 9.337], [9.912, 3.503, 9.48], [4.132, 3.707, 4.129], [10.065, 10.404, 4.467], [6.487, 11.167, 2.738], [3.287, 1.133, 10.556], [5.352, 7.488, 10.086], [7.202, 4.433, 7.335], [0.167, 1.075, 9.727], [7.28, 4.551, 10.251], [1.915, 6.724, 9.228], [2.289, 9.178, 3.479], [1.421, 0.593, 4.821], [11.246, 0.68, 7.129], [9.644, 6.464, 8.395], [4.04, 1.082, 3.604], [6.43, 6.328, 5.082], [2.838, 10.919, 1.605], [6.941, 3.94, 3.095], [5.418, 9.911, 8.499], [3.584, 6.421, 5.063], [4.328, 4.076, 7.522], [4.235, 6.687, 7.66], [3.199, 9.038, 6.457], [0.93, 1.688, 1.394], [0.742, 6.29, 6.494], [2.679, 3.755, 1.539], [1.127, 5.018, 3.284], [9.238, 5.521, 1.905], [4.605, 8.492, 2.156], [0.133, 4.245, 0.754], [8.037, 7.426, 10.834], [11.198, 7.75, 3.78], [1.453, 9.694, 8.783], [8.181, 1.213, 7.425], [5.961, 2.315, 5.669], [8.47, 2.658, 0.962], [10.247, 3.063, 6.343], [3.454, 9.575, 10.668], [1.592, 3.549, 6.301], [5.901, 5.965, 1.756], [8.738, 8.072, 5.167], [5.915, 9.861, 5.134], [4.389, 4.379, 10.477], [6.84, 10.042, 11.117], [1.873, 3.785, 9.116], [0.183, 8.941, 6.362], [8.73, 0.976, 10.256], [7.907, 8.271, 2.275], [5.788, 1.519, 9.12], [9.048, 4.945, 4.812], [3.398, 1.013, 7.154]], "Y": [[5.053, 11.053, 10.352], [2.664, 8.691, 1.228], [0.234, 2.743, 8.073], [2.967, 2.153, 5.264], [6.287, 4.031, 0.793], [0.056, 7.806, 8.457], [7.678, 0.522, 0.915], [7.689, 6.292, 3.285], [6.198, 7.924, 0.806], [9.792, 0.03, 8.617], [1.836, 7.786, 5.108], [11.277, 6.398, 1.948], [6.071, 1.953, 3.49], [2.197, 5.043, 10.921], [5.681, 5.616, 8.958], [9.096, 3.499, 2.836], [10.601, 1.208, 5.101], [9.319, 5.64, 10.438], [7.989, 9.913, 3.686], [2.471, 5.346, 7.48], [1.626, 10.971, 10.594], [1.727, 10.691, 6.806], [5.331, 4.55, 5.706], [8.376, 6.324, 6.588], [8.123, 2.971, 5.967], [9.569, 8.916, 0.315], [5.223, 7.89, 6.063], [4.36, 10.239, 3.434], [3.508, 8.386, 8.848], [3.832, 2.619, 9.027], [7.254, 8.661, 9.228], [0.021, 4.653, 5.165], [3.378, 1.679, 1.43], [10.493, 2.289, 11.247], [7.762, 2.647, 9.181]]}}, "structure_relaxed_by_dft": {"cubic_cell_side_angstrom": 11.301, "positions_angstrom": {"Al": [[0.979, 3.46, 2.173], [10.346, 8.725, 5.01]], "La": [[5.788, 0.313, 6.914], [0.59, 10.851, 2.678], [3.679, 5.598, 2.856]], "O": [[10.788, 7.107, 11.161], [5.608, 1.945, 1.119], [8.459, 1.724, 4.154], [6.808, 7.366, 7.608], [2.173, 6.574, 1.208], [0.534, 9.589, 0.703], [9.352, 10.752, 1.71], [11.146, 2.823, 3.516], [9.533, 9.325, 9.345], [9.909, 3.497, 9.481], [4.153, 3.692, 4.103], [10.068, 10.401, 4.458], [6.463, 11.155, 2.719], [3.286, 1.127, 10.548], [5.368, 7.484, 10.084], [7.193, 4.437, 7.324], [0.16, 1.065, 9.723], [7.274, 4.555, 10.235], [1.93, 6.714, 9.227], [2.272, 9.179, 3.477], [1.421, 0.589, 4.829], [11.24, 0.681, 7.131], [9.618, 6.467, 8.408], [4.026, 1.074, 3.605], [6.429, 6.336, 5.077], [2.847, 10.91, 1.59], [6.949, 3.943, 3.099], [5.424, 9.898, 8.489], [3.567, 6.399, 5.067], [4.315, 4.063, 7.5], [4.241, 6.681, 7.653], [3.193, 9.021, 6.451], [0.938, 1.68, 1.389], [0.732, 6.283, 6.498], [2.676, 3.75, 1.538], [1.12, 5.017, 3.274], [9.228, 5.525, 1.878], [4.594, 8.462, 2.181], [0.127, 4.239, 0.753], [8.044, 7.427, 10.856], [11.177, 7.734, 3.782], [1.462, 9.681, 8.79], [8.179, 1.212, 7.408], [5.953, 2.315, 5.665], [8.455, 2.675, 0.944], [10.234, 3.071, 6.341], [3.467, 9.568, 10.672], [1.586, 3.537, 6.288], [5.902, 5.963, 1.756], [8.726, 8.084, 5.179], [5.916, 9.87, 5.137], [4.38, 4.376, 10.459], [6.841, 10.042, 11.115], [1.869, 3.786, 9.102], [0.178, 8.937, 6.363], [8.726, 0.977, 10.246], [7.904, 8.287, 2.282], [5.793, 1.526, 9.116], [9.042, 4.941, 4.798], [3.399, 1.003, 7.161]], "Y": [[5.056, 11.05, 10.34], [2.662, 8.683, 1.227], [0.227, 2.741, 8.073], [2.977, 2.15, 5.273], [6.293, 4.035, 0.789], [0.048, 7.795, 8.495], [7.673, 0.531, 0.917], [7.693, 6.298, 3.288], [6.195, 7.933, 0.818], [9.775, 0.021, 8.61], [1.828, 7.783, 5.111], [11.279, 6.402, 1.934], [6.056, 1.959, 3.485], [2.194, 5.04, 10.907], [5.683, 5.601, 8.947], [9.095, 3.503, 2.827], [10.593, 1.213, 5.109], [9.315, 5.63, 10.465], [7.976, 9.928, 3.695], [2.467, 5.343, 7.47], [1.625, 10.963, 10.603], [1.722, 10.678, 6.808], [5.322, 4.564, 5.693], [8.38, 6.328, 6.59], [8.113, 2.979, 5.95], [9.57, 8.926, 0.32], [5.228, 7.901, 6.072], [4.35, 10.23, 3.442], [3.507, 8.373, 8.851], [3.823, 2.608, 9.014], [7.256, 8.641, 9.236], [0.023, 4.655, 5.157], [3.377, 1.679, 1.429], [10.482, 2.273, 11.245], [7.763, 2.656, 9.173]]}}, "run_times": ["melt and quench on the learned potential PET-MAD-S 1.6 (with VASP's single points, to correct its pressure), 6 runs (100 atoms): 8,146 to 15,753 s each on 4 vCPUs (AMD EPYC).", "r²SCAN+rVV10 relaxation in VASP, 5 runs (100 atoms): 310 to 1,238 s each on 16 vCPUs (AMD EPYC, Intel Xeon).", "r²SCAN response to a field in VASP, 3 runs (100 atoms): 1,813 to 2,669 s each on 16 vCPUs (AMD EPYC, Intel Xeon).", "r²SCAN+rVV10 force constants in VASP, 3 runs (100 atoms): 886 to 940 s each on 16 vCPUs (AMD EPYC, Intel Xeon).", "r²SCAN+rVV10 elastic constants in VASP, 5 runs (100 atoms): 1,001 to 1,176 s each on 16 vCPUs (AMD EPYC, Intel Xeon).", "HSE06 levels in VASP, 3 runs (100 atoms): 365 to 639 s each on 16 vCPUs (AMD EPYC, Intel Xeon).", "r²SCAN optical spectrum in VASP, 3 runs (100 atoms): 804 to 1,278 s each on 16 vCPUs (Intel Xeon)."]}